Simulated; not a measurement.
{"formula": "La5Si2Bi2", "space_group": "Cmce", "property": "surface energy and work function", "of": {"face": "(0 0 1)", "termination": "2 La, with Si at 0.57 Å beneath it as cut"}, "method": {"name": "r²SCAN+rVV10 on a slab", "program": "dft", "known_error": "In our r²SCAN tests on four faces of Fe and Ni, work functions were 0.25 to 1.0 eV too low, and Fe's mean surface energy matched measurement; other magnets' are untested."}, "notes": ["The slab was started in the crystal's magnetic order, and no other was tried at the face.", "The surface stress is rough: in our test on one face of a metal, it went from 0.8 to 1.9 N/m with the mesh and the thickness.", "The moments are sizes, for each element's outermost atoms, however deep those lie. Each is within a sphere whose radius is about 0.4 of its atom's shortest bond, so a change in that bond at the face changes the value by that alone.", "The cut breaks 9.0 La–La (3.70 to 4.11 Å), 9.0 La–Si (3.27 to 3.38 Å) and 6.0 La–Bi (3.33 Å) bonds per nm², for the two new faces together.", "The slab is bare and stoichiometric. A learned potential (PET-OMat) chose its cut and starting positions, from which r²SCAN+rVV10 relaxed it. A reconstruction may have been missed, and no other thickness was tried.", "The values leave out spin–orbit coupling.", "The remaining notes are on the crystal's structure and ground state.", "r²SCAN+rVV10 can give a metal moments that are too large, or that the real one lacks, and can choose the wrong order."], "structure": {"cell": {"a": 16.149, "b": 8.296, "c": 8.312}, "sites": [["La", "4a", 0, 0, 0], ["La", "16g", 0.1284, 0.177, 0.3236], ["Si", "8f", 0, 0.1084, 0.608], ["Bi", "8d", 0.2098, 0, 0]], "relaxed_in": "r²SCAN+rVV10", "starting_structure": "a calculated one from the Alexandria database", "slab": {"atoms": 36, "thickness_A": 16.6, "surface_cell": {"a": 8.3, "b": 9.08, "gamma": 117.2}}}, "values": {"surface_energy_J_per_m2": 0.88, "work_function_eV": 2.47, "tensile_surface_stress_averaged_over_directions_N_per_m": 0.3, "outer_atoms_move_out_from_slab_middle_A": {"La": -0.25}, "moment_within_spheres_of_topmost_atoms_μB": {"La": 0.15}, "their_moment_within_spheres_in_the_crystal_μB": {"La": 0.15}}, "ground_state": {"method": "r²SCAN+rVV10", "program": "dft", "energy_above_hull_meV_per_atom": 16, "magnetic_order": "ferromagnetic"}, "run_times": {"this_property": ["The learned potential PET-OMat, first guess at the structure, which DFT may not use (18 atoms): 11 s on 4 vCPUs (AMD EPYC).", "The learned potential PET-OMat, screening and relaxations of candidate slabs, 3 runs (at most 96 atoms): from 75 s (1 face) to 3.6 min (13 faces) on 16 vCPUs (AMD EPYC), summing to 6.2 min.", "r²SCAN+rVV10 relaxation in a fixed cell, 5 runs (36 atoms, spin-polarised, cell with vacuum, 6 steps): from 2.2 min (25 k-points) to 6.0 min (20 k-points) on 16 vCPUs, summing to 16 min.", "r²SCAN+rVV10 relaxation in a fixed cell (72 atoms, 12 k-points, spin-polarised, cell with vacuum, 8 steps): 17 min on 32 vCPUs (Intel Xeon).", "r²SCAN+rVV10 single point, 7 runs: from 37 s (36 atoms, 49 k-points, cell with vacuum) to 12 min (36 atoms, 42 k-points, spin-polarised, cell with vacuum) on 16 vCPUs (AMD EPYC), summing to 30 min.", "r²SCAN+rVV10 single point (18 atoms, 441 k-points, spin-polarised): 8 s on one H100 GPU.", "r²SCAN+rVV10 single point (18 atoms, 441 k-points): 4.4 min on 4 vCPUs (Intel Xeon 6975P-C).", "Together these used 23 vCPU-hours and 8 s of an H100.", "These runs were for 4 cuts of its faces together."]}}